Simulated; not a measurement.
{"formula": "Ti3Bi2", "space_group": "R-3m", "property": "Bader charges", "method": {"name": "r²SCAN, with Bader's analysis of the density", "program": "our DFT code", "known_error": "In our tests on over 100 crystals, our DFT code's and VASP's mean charges of an element differed by 0.01 e in the median, and by about 0.3 e at most, in perchlorates, where our DFT code's match a calculation with all the electrons."}, "notes": ["Sites are numbered by element in the order of the structure's list, and are given only where an element's atoms differ by 0.05 e or more.", "A Bader charge is not an oxidation state: in a salt it's usually smaller, and in an alloy it also counts how the atoms share the space.", "Our own script averages the atoms' charges, and gives any maximum of the density on a bond between two like atoms of a non-metal or metalloid to those atoms.", "Electrons between the atoms, as in an electride, count as an atom's unless the density has a maximum there.", "The values leave out spin–orbit coupling."], "caution": "The crystal's structure or ground state is in some doubt; see the notes after the results.", "structure": {"cell": {"a": 5.98, "c": 20.895}, "sites": [["Ti", "18h", 0.1644, 0.8356, 0.2196], ["Bi", "6c", 0, 0, 0.0991], ["Bi", "6c", 0, 0, 0.3332]], "relaxed_in": "r²SCAN", "starting_structure": "a calculated one, made by putting other elements into a structure from the Materials Project or the Crystallography Open Database and relaxing it with the learned potential PET-OMat"}, "values": {"mean_charges_e": {"Ti": 0.7, "Bi": -1.05}, "charges_of_unlike_sites_e": {"Bi1": -1.17, "Bi2": -0.94}, "mean_basin_volumes_Å3": {"Ti": 14.1, "Bi": 32.7}}, "ground_state": {"method": "r²SCAN", "program": "our DFT code", "energy_above_hull_meV_per_atom": 20, "magnetic_order": "antiferromagnetic"}, "notes_on_the_results": {"notes": ["The remaining notes are on the crystal's structure and ground state.", "Only some starts reach its moments, and DFT often gives such a metal moments that the real one lacks, so this one's may not be real.", "In its magnetic order, a distortion strains the crystal by up to 1.0% and shifts atoms by up to 0.08 Å, which is averaged out in the structure that is given."]}, "run_times": {"this_property": ["Our DFT code, r²SCAN single point with Bader charges (10 atoms, 480 k-points, spin-polarised): 2.0 min on 16 vCPUs (AMD EPYC)."]}}